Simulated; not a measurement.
{"formula": "HfZr5Ru4", "space_group": "P4/mmm", "property": "optical response and colour of a metal", "method": {"name": "r²SCAN", "program": "dft", "known_error": "In our tests on 21 metals, its reflectance near 633 nm missed the measured one by 4 percentage points in the median, but by 19 to 28 in copper, TiN and AuAl₂, and in an earlier test by 38 in VN."}, "notes": ["The spectrum is that of independent particles, without local fields or spin–orbit coupling. The free electrons' damping isn't calculated, but taken as 0.1 eV. The transitions between bands are smeared by 0.1 eV, and their lifetimes, which would smooth peaks and dips, are left out.", "A reflectance is a flat surface's at normal incidence, and the colour is that of its mirror reflection in daylight. They and ε are means over polarisations. The film is free-standing and has that mean ε, and the sunlight is AM1.5G. The sphere is far smaller than the wavelength, and a value for a range is a mean over photon energy. The dip is the lowest clear local minimum from 390 to 750 nm, and its place is only rough.", "The lowest plasmon is taken as the first energy at which ε₁ rises through zero with an ε₂ under 2, or under 5 if that zero is sharp. The strongest peak of energy loss can lie far higher. Over 8 eV ε₁ often grazes zero, so the plasmon can be many eV wide, and another zero could have counted. Its energy hasn't been tested against measurement."], "structure": {"cell": {"a": 3.263, "c": 17.227}, "sites": [["Hf", "1a", 0, 0, 0], ["Zr", "1d", 0.5, 0.5, 0.5], ["Zr", "2h", 0.5, 0.5, 0.1216], ["Zr", "2h", 0.5, 0.5, 0.3103], ["Ru", "2g", 0, 0, 0.2169], ["Ru", "2g", 0, 0, 0.4055]], "relaxed_in": "r²SCAN", "starting_structure": "a calculated one from the Alexandria database"}, "values": {"unscreened_plasma_energy_of_free_electrons_eV": 3.63, "least_unscreened_plasma_energy_over_polarisations_eV": 2.91, "polarisation_of_plasmon_and_onset": "across c", "lowest_plasmon_eV": 12.74, "interband_onset_eV": null, "reflectance_percent": {"450 nm": 50, "550 nm": 53, "633 nm": 55, "650 nm": 54}, "permittivity_at_633_nm": {"ε1": 6.0, "ε2": 26}, "dip_in_reflectance": {"wavelength_nm": 390, "reflectance_percent": 48}, "interband_ε2": {"0.5 eV": 82, "0.75 eV": 47, "1 eV": 38, "1.25 eV": 33, "1.5 eV": 27, "2 eV": 26, "3 eV": 18, "5 eV": 12}, "colour_CIELAB": {"L*": 78, "a*": 0, "b*": 4, "C*": 4}, "sunlight_absorbed_by_an_opaque_piece_percent": 43, "daylight_through_a_10_nm_film_percent": 19, "width_of_hyperbolic_range_eV": 0.0, "absorption_of_a_small_sphere_in_water_um2_per_um3": {"400 to 700 nm": 11, "700 to 1350 nm": 4.7}, "mean_interband_ε2_from_800_to_2500_nm": 41}, "ground_state": {"method": "r²SCAN", "program": "dft", "energy_above_hull_meV_per_atom": 46, "magnetic_order": "none"}, "notes_on_the_results": {"notes": ["The free electrons' plasma energy is 3.63 eV (3.9 across c and 2.9 along c). The plasmon is given for light polarised across c, where the crystal conducts best. That polarisation's ε₁ first rises through zero at 1.13 eV, but with an ε₂ of 30 that is too damped to count as a plasmon. The lowest zero that is sharp, or has little loss, is the plasmon at 12.74 eV.", "For light polarised across c, the ε₂ of the transitions between bands is already over 1 at 0.3 eV, the lowest energy that is looked at, so no onset is given. A clear window, in which it stays under 1 just above the plasmon, is looked for only where the plasmon lies under 5 eV.", "The absorption of a small sphere of it in water has no strong, clear peak between 0.5 and 5 eV, but rises to 44 μm² per μm³ by 5 eV. The sphere's plasmon needs ε₁ near −3.5 and a small ε₂.", "From 0.66 eV to 1.12 eV, ε₁ is negative for one polarisation and positive for another, and that is the widest of several such stretches. But to count as hyperbolic it has to be larger in size than ε₂ in both, and no such range is 0.05 eV wide. Within that stretch it comes nearest at 0.88 eV, where ε is −12 + 41i across c and 13 + 50i along c."]}, "run_times": {"this_property": ["r²SCAN single point with independent-particle optics (10 atoms, 507 k-points, 181 bands, k·p interpolation between the k-points): 1.7 min on 4 vCPUs (AMD EPYC)."]}}